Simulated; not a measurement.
{"material": "amorphous Al₅₆Si₂₆Zn₁₈ oxide", "family": "silicate glasses and oxynitrides", "design": {"base": "Al", "second": "Si", "second_percent": 26, "third": "Zn", "third_percent": 18, "fourth": null, "fourth_percent": 0, "nitrogen": 0}, "nominal_atomic_percent": {"Al": 22.05, "O": 60.63, "Si": 10.24, "Zn": 7.09}, "method": "One cell of this glass, which learned potentials quenched from the melt and DFT then relaxed. One cell's values scatter about the glass's. Springs kept the hot anions from pairing. So fast a quench leaves more disorder than a real glass has, and the composition may really crystallise or unmix. VASP then calculated the cells in r²SCAN+rVV10 at one k-point, without spin. A cell counts as relaxed if no force is over 0.15 eV/Å. A learned potential proposes how the ions follow a strain or a field, and directions in which it slides are pinned. That can leave one cell's modulus a fifth too high. The moduli are Voigt's averages, an upper bound. Neighbours are counted within 1.32 times the cation's usual distance to its three nearest anions, and their means are over the cations. The mean bond length averages each kind of bond's median. The formation energy is from the elements' crystals and molecules, whose runs had their own cutoff and k-meshes, with no correction. The electrons' responses are plain r²SCAN's. The spectrum is of independent electrons on a finer mesh, with the empty bands raised by HSE06's shift. Tauc's line is fitted where α is 30,000 to 200,000 per cm, and no gap is given where it ends well below the cells' lowest transitions. The index is at 633 nm, from ε∞ in a finite field, with that spectrum's dispersion.", "check_against_measurements": {"summary": "Against measurements on dense films and bulk glasses of oxides and oxynitrides, this method's mean error, and its root-mean-square error in a change, were: density 1% low and 5% (45 cases); Young's modulus 18% low and 21% (29 cases); index 1% high and 3% (34 cases); dielectric constant κ 3% low and 37% (76 cases); Tauc gap 13% low and 23% (31 cases, and 1 with no value). Over amorphous materials of all sorts, they were 1% high and 2% for 50 bond lengths, and 1% high and 13% for 53 coordination numbers. No formation energy or thermal conductivity was compared.", "properties": {"density": {"bar": "met", "least_change_taken_as_resolved": "12%"}, "Young's modulus": {"bar": "missed, with an error in a change of 21% (23% among films), against a bar of 11% and 64% for predicting no change", "least_change_taken_as_resolved": "26%"}, "refractive index": {"bar": "missed, with an error in a change of 4.1% among films, against a bar of 3.5% and 19% for predicting no change", "least_change_taken_as_resolved": "7%"}, "dielectric constant κ": {"bar": "missed, with an error in a change of 37% (45% among films), against a bar of 15% and 90% for predicting no change", "least_change_taken_as_resolved": "57%"}, "Tauc gap": {"bar": "missed, with an error in a change of 23%, against a bar of 9% and 39% for predicting no change", "least_change_taken_as_resolved": "26%"}, "mean bond length": {"bar": "missed, with an error in a change of 2.7% among films, against a bar of 2% and 22% for predicting no change", "least_change_taken_as_resolved": "4%"}, "mean coordination number": {"bar": "missed, with an error in a change of 13% (15% among films), against a bar of 10% and 69% for predicting no change", "least_change_taken_as_resolved": "17%"}}}, "atoms_in_the_cell": {"Al": 22, "O": 60, "Si": 10, "Zn": 7}, "density_g_per_cm3": 3.163, "youngs_modulus_gpa": 100.708, "mean_coordination": 4.231, "mean_bond_length_angstrom": 1.79, "formation_energy_ev_per_atom": -2.899, "bulk_modulus_gpa": 78.189, "shear_modulus_gpa": 39.176, "failures": [], "structure_from_the_learned_potential": {"cubic_cell_side_angstrom": 10.655, "positions_angstrom": {"Al": [[1.411, 3.394, 9.298], [7.193, 7.635, 4.39], [7.956, 4.747, 3.135], [5.565, 5.513, 1.267], [2.086, 5.689, 5.242], [8.927, 10.62, 7.101], [4.285, 1.589, 5.458], [8.32, 7.489, 6.894], [5.688, 9.786, 3.813], [2.973, 3.525, 7.157], [0.284, 5.183, 3.004], [3.09, 0.084, 10.152], [3.726, 7.554, 4.263], [6.304, 8.997, 8.215], [5.14, 6.566, 6.663], [4.069, 9.617, 6.362], [2.829, 7.876, 9.973], [1.727, 2.537, 4.343], [1.363, 0.95, 7.013], [0.848, 1.248, 1.256], [9.247, 5.228, 8.895], [5.73, 2.768, 2.78]], "O": [[4.152, 1.409, 9.682], [2.98, 1.088, 3.866], [5.02, 5.187, 7.738], [8.589, 2.443, 0.041], [8.446, 3.791, 8.386], [8.717, 1.165, 8.316], [0.07, 9.282, 4.164], [6.399, 4.305, 2.307], [6.809, 6.905, 6.126], [3.84, 9.254, 9.915], [10.366, 6.74, 3.352], [8.532, 5.862, 10.335], [0.863, 1.341, 5.367], [0.124, 10.219, 7.279], [5.264, 4.554, 10.399], [1.204, 4.356, 4.29], [7.379, 9.361, 3.82], [7.983, 10.601, 0.3], [6.445, 6.915, 0.944], [7.896, 9.186, 7.31], [1.448, 8.123, 8.707], [3.593, 6.447, 9.493], [3.034, 8.935, 5.075], [3.97, 5.721, 1.809], [4.82, 10.512, 2.486], [0.899, 7.048, 5.648], [5.661, 10.608, 8.042], [5.354, 8.044, 3.988], [8.296, 3.514, 4.354], [0.787, 2.103, 2.812], [4.145, 2.461, 2.02], [3.099, 2.981, 5.452], [5.659, 2.306, 4.445], [8.636, 0.685, 5.547], [7.603, 6.332, 3.435], [0.255, 4.74, 9.363], [3.144, 3.908, 9.011], [2.217, 7.603, 0.917], [6.46, 2.225, 9.162], [5.141, 10.606, 5.318], [9.488, 6.501, 7.726], [8.69, 1.179, 2.557], [9.866, 9.359, 9.465], [2.027, 5.044, 6.901], [1.559, 2.489, 7.802], [9.529, 4.344, 2.281], [0.886, 2.552, 0.078], [3.859, 6.266, 5.459], [4.649, 2.287, 7.188], [10.496, 10.471, 1.075], [8.994, 7.805, 5.303], [2.397, 6.731, 3.455], [2.561, 0.55, 1.201], [4.911, 8.287, 7.24], [7.057, 7.832, 9.266], [1.561, 0.069, 9.277], [8.747, 8.225, 0.787], [6.473, 1.834, 1.446], [2.977, 0.289, 6.741], [1.334, 5.199, 1.598]], "Si": [[10.466, 7.712, 4.597], [5.229, 1.423, 8.431], [9.323, 9.652, 0.319], [0.618, 9.533, 8.729], [3.656, 0.935, 2.387], [7.97, 1.336, 1.123], [8.113, 2.411, 9.088], [2.498, 6.329, 1.836], [4.298, 5.088, 9.176], [7.69, 7.218, 0.004]], "Zn": [[7.425, 2.037, 5.161], [5.152, 2.671, 0.182], [1.657, 10.247, 4.644], [10.41, 4.216, 0.564], [9.7, 2.562, 3.478], [9.036, 10.293, 3.906], [0.859, 6.471, 7.622]]}}, "structure_relaxed_by_dft": {"cubic_cell_side_angstrom": 10.636, "positions_angstrom": {"Al": [[1.414, 3.392, 9.288], [7.188, 7.626, 4.37], [7.94, 4.726, 3.143], [5.558, 5.502, 1.275], [2.087, 5.671, 5.23], [8.914, 10.605, 7.084], [4.257, 1.57, 5.448], [8.32, 7.484, 6.864], [5.679, 9.766, 3.797], [2.979, 3.508, 7.145], [0.279, 5.163, 2.986], [3.078, 0.09, 10.134], [3.724, 7.531, 4.254], [6.297, 8.982, 8.199], [5.142, 6.554, 6.646], [4.057, 9.595, 6.35], [2.821, 7.867, 9.958], [1.713, 2.537, 4.336], [1.355, 0.95, 7.001], [0.839, 1.249, 1.261], [9.23, 5.237, 8.878], [5.714, 2.763, 2.784]], "O": [[4.147, 1.407, 9.668], [2.969, 1.076, 3.866], [5.037, 5.189, 7.733], [8.576, 2.455, 0.041], [8.43, 3.802, 8.363], [8.725, 1.17, 8.302], [0.089, 9.269, 4.127], [6.382, 4.299, 2.316], [6.806, 6.905, 6.107], [3.831, 9.243, 9.892], [10.362, 6.729, 3.326], [8.512, 5.857, 10.326], [0.845, 1.349, 5.361], [0.121, 10.188, 7.254], [5.276, 4.555, 10.382], [1.193, 4.348, 4.284], [7.37, 9.348, 3.8], [7.968, 10.591, 0.286], [6.422, 6.917, 0.969], [7.887, 9.171, 7.297], [1.45, 8.102, 8.69], [3.576, 6.434, 9.482], [3.03, 8.909, 5.061], [3.953, 5.691, 1.79], [4.803, 10.483, 2.472], [0.904, 7.032, 5.633], [5.657, 10.591, 8.02], [5.351, 8.022, 3.976], [8.262, 3.501, 4.372], [0.782, 2.097, 2.817], [4.127, 2.46, 2.023], [3.085, 2.975, 5.437], [5.627, 2.289, 4.441], [8.624, 0.693, 5.532], [7.615, 6.316, 3.437], [0.251, 4.733, 9.341], [3.148, 3.9, 9.003], [2.206, 7.603, 0.924], [6.456, 2.227, 9.137], [5.13, 10.575, 5.303], [9.478, 6.507, 7.714], [8.683, 1.175, 2.551], [9.844, 9.33, 9.446], [2.037, 5.03, 6.891], [1.568, 2.48, 7.798], [9.504, 4.318, 2.289], [0.881, 2.547, 0.08], [3.861, 6.244, 5.448], [4.631, 2.288, 7.173], [10.482, 10.45, 1.07], [8.993, 7.812, 5.28], [2.4, 6.698, 3.451], [2.549, 0.552, 1.195], [4.901, 8.269, 7.226], [7.037, 7.839, 9.277], [1.558, 0.072, 9.241], [8.73, 8.216, 0.809], [6.458, 1.837, 1.447], [2.974, 0.303, 6.703], [1.325, 5.18, 1.579]], "Si": [[10.464, 7.701, 4.571], [5.223, 1.424, 8.415], [9.305, 9.635, 0.319], [0.612, 9.51, 8.707], [3.641, 0.93, 2.383], [7.955, 1.341, 1.119], [8.105, 2.418, 9.065], [2.485, 6.311, 1.826], [4.301, 5.083, 9.164], [7.668, 7.215, 0.027]], "Zn": [[7.381, 2.029, 5.182], [5.119, 2.678, 0.19], [1.661, 10.232, 4.625], [10.349, 4.187, 0.558], [9.678, 2.537, 3.526], [9.031, 10.273, 3.891], [0.868, 6.449, 7.611]]}}, "run_times": ["melt and quench on the learned potential PET-MAD-S 1.6 (with VASP's single points, to correct its pressure), 6 runs (99 to 102 atoms): 4,680 to 6,276 s each on 4 vCPUs (AMD EPYC, Intel Xeon).", "r²SCAN+rVV10 relaxation in VASP, 6 runs (99 to 102 atoms): 518 to 688 s each on 16 vCPUs (AMD EPYC, Intel Xeon).", "r²SCAN response to a field in VASP, 4 runs (99 to 102 atoms): 630 to 1,247 s each on 16 vCPUs (AMD EPYC, Intel Xeon).", "r²SCAN+rVV10 force constants in VASP, 4 runs (99 to 102 atoms): 782 to 1,188 s each on 16 vCPUs (AMD EPYC, Intel Xeon).", "r²SCAN+rVV10 elastic constants in VASP, 6 runs (99 to 102 atoms): 1,456 to 2,334 s each on 16 vCPUs (AMD EPYC, Intel Xeon).", "HSE06 levels in VASP, 4 runs (99 to 102 atoms): 113 to 222 s each on 16 vCPUs (AMD EPYC, Intel Xeon).", "r²SCAN optical spectrum in VASP, 4 runs (99 to 102 atoms): 284 to 606 s each on 16 vCPUs (AMD EPYC, Intel Xeon)."]}